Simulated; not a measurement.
{"formula": "RbWO(P2O7)", "space_group": "P2_1/c", "property": "infrared spectrum", "method": {"name": "r²SCAN+U (U = 3 eV on W), from the harmonic vibrations at Γ and the Born charges, with those charges from Berry phases, and with the electronic permittivity in HSE06", "program": "dft", "known_error": "In our tests of r²SCAN on 200 measured infrared and Raman lines of 41 crystals, half of the frequencies were within 1.6% and nine in ten within 7%, soft ones worst, but no intensity was compared with a measurement; none of those tests was on a magnet."}, "notes": ["In our tests HSE06's electronic permittivity was 5% below the measured one in MnO, and 7 to 25% below PBEsol+U's in four oxides.", "By symmetry, the optical modes are 36Ag + 36Bg, seen in Raman spectra alone; and 35Au + 34Bu, seen in infrared spectra alone.", "Only a few kinds of bond are examined in naming a mode's motion, so it may also stretch others.", "The lines are at their harmonic, transverse frequencies. Stability away from Γ wasn't calculated. Intensities are areas, averaged over directions and for a mole of the formula as it's written. A relative one has the largest as 100, and is null where symmetry forbids the line. Brackets give the direction of the field that is absorbed. Only the main shares of the kinetic energy are given.", "The values leave out spin–orbit coupling.", "The remaining notes are on the crystal's structure and ground state.", "The gap in r²SCAN+U may be too narrow, but a U on Mo or W can also open a gap in a crystal that is really a metal.", "The magnetic orders were compared without spin–orbit coupling, which is strong on W, and can change which is lowest.", "r²SCAN+U can choose the wrong magnetic order, or give one to a crystal that really has none.", "A U can give moments to a compound with one d electron that really has none, as it does the metal SrVO₃, and VO₂, whose ions really pair."], "caution": "The crystal's structure or ground state is in some doubt; see the notes after the results.", "values": {"infrared_active_lines": 69, "strongest_line_cm-1": 1020, "its_intensity_km_per_mol": 2318, "total_intensity_km_per_mol": 10251, "highest_polar_longitudinal_frequency_cm-1": 1300, "lines": [{"frequency_cm-1": 26, "symmetry": "Ag", "relative_intensity": null, "raman_active": true, "kinetic_energy": "Rb 38%, W 28%, O 25%"}, {"frequency_cm-1": 49, "symmetry": "Bu (⊥ b)", "relative_intensity": 0, "raman_active": false, "kinetic_energy": "Rb 37%, W 33%, O 25%"}, {"frequency_cm-1": 50, "symmetry": "Bg", "relative_intensity": null, "raman_active": true, "kinetic_energy": "Rb 40%, O 31%, W 22%"}, {"frequency_cm-1": 55, "symmetry": "Au (∥ b)", "relative_intensity": 0, "raman_active": false, "kinetic_energy": "Rb 59%, W 23%"}, {"frequency_cm-1": 57, "symmetry": "Ag", "relative_intensity": null, "raman_active": true, "kinetic_energy": "W 34%, Rb 30%, O 27%"}, {"frequency_cm-1": 59, "symmetry": "Bg", "relative_intensity": null, "raman_active": true, "kinetic_energy": "W 45%, O 41%"}, {"frequency_cm-1": 60, "symmetry": "Au (∥ b)", "relative_intensity": 0, "raman_active": false, "kinetic_energy": "Rb 45%, W 30%, O 20%"}, {"frequency_cm-1": 61, "symmetry": "Bu (⊥ b)", "relative_intensity": 0, "raman_active": false, "kinetic_energy": "Rb 74%"}, {"frequency_cm-1": 67, "symmetry": "Bg", "relative_intensity": null, "raman_active": true, "kinetic_energy": "Rb 59%, O 20%, W 17%"}, {"frequency_cm-1": 67, "symmetry": "Au (∥ b)", "relative_intensity": 0, "raman_active": false, "kinetic_energy": "Rb 47%, W 30%, O 17%"}, {"frequency_cm-1": 69, "symmetry": "Ag", "relative_intensity": null, "raman_active": true, "kinetic_energy": "Rb 62%, W 18%, O 15%"}, {"frequency_cm-1": 76, "symmetry": "Bg", "relative_intensity": null, "raman_active": true, "kinetic_energy": "O 51%, W 32%"}, {"frequency_cm-1": 77, "symmetry": "Bu (⊥ b)", "relative_intensity": 0, "raman_active": false, "kinetic_energy": "Rb 66%, O 17%"}, {"frequency_cm-1": 80, "symmetry": "Ag", "relative_intensity": null, "raman_active": true, "kinetic_energy": "Rb 53%, W 27%, O 17%"}, {"frequency_cm-1": 83, "symmetry": "Bg", "relative_intensity": null, "raman_active": true, "kinetic_energy": "Rb 80%, O 17%"}, {"frequency_cm-1": 85, "symmetry": "Au (∥ b)", "relative_intensity": 0, "raman_active": false, "kinetic_energy": "Rb 56%, O 24%"}, {"frequency_cm-1": 92, "symmetry": "Au (∥ b)", "relative_intensity": 0, "raman_active": false, "kinetic_energy": "Rb 46%, W 28%, O 22%"}, {"frequency_cm-1": 92, "symmetry": "Ag", "relative_intensity": null, "raman_active": true, "kinetic_energy": "Rb 47%, O 29%, W 23%"}, {"frequency_cm-1": 92, "symmetry": "Bg", "relative_intensity": null, "raman_active": true, "kinetic_energy": "Rb 92%"}, {"frequency_cm-1": 93, "symmetry": "Bu (⊥ b)", "relative_intensity": 0, "raman_active": false, "kinetic_energy": "Rb 72%, O 16%"}, {"frequency_cm-1": 94, "symmetry": "Ag", "relative_intensity": null, "raman_active": true, "kinetic_energy": "Rb 54%, W 28%, O 16%"}, {"frequency_cm-1": 108, "symmetry": "Ag", "relative_intensity": null, "raman_active": true, "kinetic_energy": "O 70%, P 18%"}, {"frequency_cm-1": 110, "symmetry": "Au (∥ b)", "relative_intensity": 0, "raman_active": false, "kinetic_energy": "O 61%, Rb 23%"}, {"frequency_cm-1": 115, "symmetry": "Bg", "relative_intensity": null, "raman_active": true, "kinetic_energy": "O 66%, W 19%"}, {"frequency_cm-1": 131, "symmetry": "Ag", "relative_intensity": null, "raman_active": true, "kinetic_energy": "O 72%"}, {"frequency_cm-1": 134, "symmetry": "Bg", "relative_intensity": null, "raman_active": true, "kinetic_energy": "O 52%, W 40%"}, {"frequency_cm-1": 136, "symmetry": "Au (∥ b)", "relative_intensity": 0, "raman_active": false, "kinetic_energy": "O 89%"}, {"frequency_cm-1": 139, "symmetry": "Bu (⊥ b)", "relative_intensity": 0, "raman_active": false, "kinetic_energy": "O 89%"}, {"frequency_cm-1": 148, "symmetry": "Ag", "relative_intensity": null, "raman_active": true, "kinetic_energy": "O 88%", "motion": "bends P₂O₇ groups"}, {"frequency_cm-1": 150, "symmetry": "Bu (⊥ b)", "relative_intensity": 0, "raman_active": false, "kinetic_energy": "O 80%, P 16%"}, {"frequency_cm-1": 153, "symmetry": "Bg", "relative_intensity": null, "raman_active": true, "kinetic_energy": "O 80%"}, {"frequency_cm-1": 153, "symmetry": "Bu (⊥ b)", "relative_intensity": 3, "raman_active": false, "kinetic_energy": "O 76%", "motion": "bends P₂O₇ groups"}, {"frequency_cm-1": 159, "symmetry": "Au (∥ b)", "relative_intensity": 0, "raman_active": false, "kinetic_energy": "O 80%", "motion": "bends P₂O₇ groups"}, {"frequency_cm-1": 163, "symmetry": "Bg", "relative_intensity": null, "raman_active": true, "kinetic_energy": "O 73%"}, {"frequency_cm-1": 164, "symmetry": "Ag", "relative_intensity": null, "raman_active": true, "kinetic_energy": "O 83%", "motion": "bends P₂O₇ groups"}, {"frequency_cm-1": 186, "symmetry": "Ag", "relative_intensity": null, "raman_active": true, "kinetic_energy": "O 77%"}, {"frequency_cm-1": 188, "symmetry": "Bu (⊥ b)", "relative_intensity": 3, "raman_active": false, "kinetic_energy": "O 76%", "motion": "bends P₂O₇ groups"}, {"frequency_cm-1": 190, "symmetry": "Bg", "relative_intensity": null, "raman_active": true, "kinetic_energy": "O 73%, P 17%"}, {"frequency_cm-1": 191, "symmetry": "Au (∥ b)", "relative_intensity": 0, "raman_active": false, "kinetic_energy": "O 83%", "motion": "bends P₂O₇ groups"}, {"frequency_cm-1": 198, "symmetry": "Au (∥ b)", "relative_intensity": 0, "raman_active": false, "kinetic_energy": "O 90%"}, {"frequency_cm-1": 201, "symmetry": "Ag", "relative_intensity": null, "raman_active": true, "kinetic_energy": "O 72%, P 20%", "motion": "shifts P₂O₇ groups"}, {"frequency_cm-1": 203, "symmetry": "Bu (⊥ b)", "relative_intensity": 2, "raman_active": false, "kinetic_energy": "O 81%"}, {"frequency_cm-1": 209, "symmetry": "Bg", "relative_intensity": null, "raman_active": true, "kinetic_energy": "O 87%"}, {"frequency_cm-1": 211, "symmetry": "Bu (⊥ b)", "relative_intensity": 0, "raman_active": false, "kinetic_energy": "O 82%", "motion": "turns P₂O₇ groups"}, {"frequency_cm-1": 217, "symmetry": "Au (∥ b)", "relative_intensity": 1, "raman_active": false, "kinetic_energy": "O 77%, P 16%"}, {"frequency_cm-1": 225, "symmetry": "Ag", "relative_intensity": null, "raman_active": true, "kinetic_energy": "O 85%"}, {"frequency_cm-1": 225, "symmetry": "Bg", "relative_intensity": null, "raman_active": true, "kinetic_energy": "O 76%"}, {"frequency_cm-1": 231, "symmetry": "Bu (⊥ b)", "relative_intensity": 6, "raman_active": false, "kinetic_energy": "O 66%, W 25%"}, {"frequency_cm-1": 236, "symmetry": "Au (∥ b)", "relative_intensity": 5, "raman_active": false, "kinetic_energy": "O 73%, W 21%"}, {"frequency_cm-1": 237, "symmetry": "Ag", "relative_intensity": null, "raman_active": true, "kinetic_energy": "O 71%, W 21%"}, {"frequency_cm-1": 245, "symmetry": "Bg", "relative_intensity": null, "raman_active": true, "kinetic_energy": "O 83%"}, {"frequency_cm-1": 246, "symmetry": "Au (∥ b)", "relative_intensity": 0, "raman_active": false, "kinetic_energy": "O 72%, W 21%"}, {"frequency_cm-1": 253, "symmetry": "Bu (⊥ b)", "relative_intensity": 8, "raman_active": false, "kinetic_energy": "O 79%, W 18%"}, {"frequency_cm-1": 255, "symmetry": "Bg", "relative_intensity": null, "raman_active": true, "kinetic_energy": "O 76%, W 18%"}, {"frequency_cm-1": 256, "symmetry": "Ag", "relative_intensity": null, "raman_active": true, "kinetic_energy": "O 88%"}, {"frequency_cm-1": 260, "symmetry": "Bu (⊥ b)", "relative_intensity": 5, "raman_active": false, "kinetic_energy": "O 79%"}, {"frequency_cm-1": 267, "symmetry": "Au (∥ b)", "relative_intensity": 0, "raman_active": false, "kinetic_energy": "O 84%"}, {"frequency_cm-1": 281, "symmetry": "Au (∥ b)", "relative_intensity": 0, "raman_active": false, "kinetic_energy": "O 85%"}, {"frequency_cm-1": 295, "symmetry": "Ag", "relative_intensity": null, "raman_active": true, "kinetic_energy": "O 83%"}, {"frequency_cm-1": 296, "symmetry": "Bg", "relative_intensity": null, "raman_active": true, "kinetic_energy": "O 83%", "motion": "bends P₂O₇ groups"}, {"frequency_cm-1": 301, "symmetry": "Bu (⊥ b)", "relative_intensity": 2, "raman_active": false, "kinetic_energy": "O 85%"}, {"frequency_cm-1": 303, "symmetry": "Bg", "relative_intensity": null, "raman_active": true, "kinetic_energy": "O 74%, P 19%"}, {"frequency_cm-1": 304, "symmetry": "Bu (⊥ b)", "relative_intensity": 0, "raman_active": false, "kinetic_energy": "O 75%, P 18%"}, {"frequency_cm-1": 318, "symmetry": "Au (∥ b)", "relative_intensity": 11, "raman_active": false, "kinetic_energy": "O 60%, W 27%"}, {"frequency_cm-1": 318, "symmetry": "Ag", "relative_intensity": null, "raman_active": true, "kinetic_energy": "O 58%, W 28%"}, {"frequency_cm-1": 334, "symmetry": "Au (∥ b)", "relative_intensity": 1, "raman_active": false, "kinetic_energy": "O 96%", "motion": "bends P₂O₇ groups"}, {"frequency_cm-1": 340, "symmetry": "Bu (⊥ b)", "relative_intensity": 3, "raman_active": false, "kinetic_energy": "O 91%", "motion": "bends P₂O₇ groups"}, {"frequency_cm-1": 349, "symmetry": "Bg", "relative_intensity": null, "raman_active": true, "kinetic_energy": "O 91%", "motion": "bends P₂O₇ groups"}, {"frequency_cm-1": 350, "symmetry": "Bu (⊥ b)", "relative_intensity": 1, "raman_active": false, "kinetic_energy": "O 89%", "motion": "bends P₂O₇ groups"}, {"frequency_cm-1": 362, "symmetry": "Au (∥ b)", "relative_intensity": 0, "raman_active": false, "kinetic_energy": "O 85%", "motion": "bends P₂O₇ groups"}, {"frequency_cm-1": 362, "symmetry": "Ag", "relative_intensity": null, "raman_active": true, "kinetic_energy": "O 84%", "motion": "bends P₂O₇ groups"}, {"frequency_cm-1": 373, "symmetry": "Ag", "relative_intensity": null, "raman_active": true, "kinetic_energy": "O 89%", "motion": "bends P₂O₇ groups"}, {"frequency_cm-1": 381, "symmetry": "Ag", "relative_intensity": null, "raman_active": true, "kinetic_energy": "O 85%", "motion": "bends P₂O₇ groups"}, {"frequency_cm-1": 383, "symmetry": "Au (∥ b)", "relative_intensity": 0, "raman_active": false, "kinetic_energy": "O 84%", "motion": "bends P₂O₇ groups"}, {"frequency_cm-1": 384, "symmetry": "Bg", "relative_intensity": null, "raman_active": true, "kinetic_energy": "O 87%", "motion": "bends P₂O₇ groups"}, {"frequency_cm-1": 390, "symmetry": "Bu (⊥ b)", "relative_intensity": 1, "raman_active": false, "kinetic_energy": "O 74%", "motion": "bends P₂O₇ groups"}, {"frequency_cm-1": 399, "symmetry": "Bg", "relative_intensity": null, "raman_active": true, "kinetic_energy": "O 66%, W 19%", "motion": "bends P₂O₇ groups"}, {"frequency_cm-1": 402, "symmetry": "Ag", "relative_intensity": null, "raman_active": true, "kinetic_energy": "O 96%", "motion": "bends P₂O₇ groups"}, {"frequency_cm-1": 404, "symmetry": "Au (∥ b)", "relative_intensity": 2, "raman_active": false, "kinetic_energy": "O 94%", "motion": "bends P₂O₇ groups"}, {"frequency_cm-1": 408, "symmetry": "Bu (⊥ b)", "relative_intensity": 1, "raman_active": false, "kinetic_energy": "O 91%", "motion": "bends P₂O₇ groups"}, {"frequency_cm-1": 416, "symmetry": "Bg", "relative_intensity": null, "raman_active": true, "kinetic_energy": "O 98%", "motion": "bends P₂O₇ groups"}, {"frequency_cm-1": 458, "symmetry": "Au (∥ b)", "relative_intensity": 4, "raman_active": false, "kinetic_energy": "O 87%", "motion": "bends P₂O₇ groups"}, {"frequency_cm-1": 460, "symmetry": "Ag", "relative_intensity": null, "raman_active": true, "kinetic_energy": "O 90%", "motion": "bends P₂O₇ groups"}, {"frequency_cm-1": 462, "symmetry": "Bu (⊥ b)", "relative_intensity": 0, "raman_active": false, "kinetic_energy": "O 90%", "motion": "bends P₂O₇ groups"}, {"frequency_cm-1": 466, "symmetry": "Bg", "relative_intensity": null, "raman_active": true, "kinetic_energy": "O 93%", "motion": "bends P₂O₇ groups"}, {"frequency_cm-1": 496, "symmetry": "Au (∥ b)", "relative_intensity": 5, "raman_active": false, "kinetic_energy": "O 59%, P 40%", "motion": "bends P₂O₇ groups"}, {"frequency_cm-1": 502, "symmetry": "Bu (⊥ b)", "relative_intensity": 9, "raman_active": false, "kinetic_energy": "O 64%, P 34%", "motion": "bends P₂O₇ groups"}, {"frequency_cm-1": 509, "symmetry": "Ag", "relative_intensity": null, "raman_active": true, "kinetic_energy": "O 73%, P 27%", "motion": "bends P₂O₇ groups"}, {"frequency_cm-1": 511, "symmetry": "Bg", "relative_intensity": null, "raman_active": true, "kinetic_energy": "O 73%, P 26%", "motion": "bends P₂O₇ groups"}, {"frequency_cm-1": 518, "symmetry": "Bu (⊥ b)", "relative_intensity": 12, "raman_active": false, "kinetic_energy": "O 66%, P 34%", "motion": "bends P₂O₇ groups"}, {"frequency_cm-1": 520, "symmetry": "Au (∥ b)", "relative_intensity": 0, "raman_active": false, "kinetic_energy": "O 71%, P 29%", "motion": "bends P₂O₇ groups"}, {"frequency_cm-1": 523, "symmetry": "Ag", "relative_intensity": null, "raman_active": true, "kinetic_energy": "O 63%, P 36%", "motion": "bends P₂O₇ groups"}, {"frequency_cm-1": 538, "symmetry": "Bg", "relative_intensity": null, "raman_active": true, "kinetic_energy": "O 64%, P 35%", "motion": "bends P₂O₇ groups"}, {"frequency_cm-1": 570, "symmetry": "Bg", "relative_intensity": null, "raman_active": true, "kinetic_energy": "O 66%, P 34%", "motion": "bends P₂O₇ groups"}, {"frequency_cm-1": 574, "symmetry": "Bu (⊥ b)", "relative_intensity": 0, "raman_active": false, "kinetic_energy": "O 64%, P 36%", "motion": "bends P₂O₇ groups"}, {"frequency_cm-1": 574, "symmetry": "Au (∥ b)", "relative_intensity": 1, "raman_active": false, "kinetic_energy": "O 64%, P 33%", "motion": "bends P₂O₇ groups"}, {"frequency_cm-1": 576, "symmetry": "Ag", "relative_intensity": null, "raman_active": true, "kinetic_energy": "O 64%, P 32%", "motion": "bends P₂O₇ groups"}, {"frequency_cm-1": 608, "symmetry": "Au (∥ b)", "relative_intensity": 3, "raman_active": false, "kinetic_energy": "O 65%, P 34%", "motion": "bends P₂O₇ groups"}, {"frequency_cm-1": 610, "symmetry": "Ag", "relative_intensity": null, "raman_active": true, "kinetic_energy": "O 65%, P 33%", "motion": "bends P₂O₇ groups"}, {"frequency_cm-1": 611, "symmetry": "Bg", "relative_intensity": null, "raman_active": true, "kinetic_energy": "O 65%, P 34%", "motion": "bends P₂O₇ groups"}, {"frequency_cm-1": 618, "symmetry": "Bu (⊥ b)", "relative_intensity": 0, "raman_active": false, "kinetic_energy": "O 67%, P 31%", "motion": "bends P₂O₇ groups"}, {"frequency_cm-1": 621, "symmetry": "Ag", "relative_intensity": null, "raman_active": true, "kinetic_energy": "O 65%, P 34%", "motion": "bends P₂O₇ groups"}, {"frequency_cm-1": 621, "symmetry": "Bu (⊥ b)", "relative_intensity": 2, "raman_active": false, "kinetic_energy": "O 63%, P 36%", "motion": "bends P₂O₇ groups"}, {"frequency_cm-1": 621, "symmetry": "Au (∥ b)", "relative_intensity": 0, "raman_active": false, "kinetic_energy": "O 66%, P 33%", "motion": "bends P₂O₇ groups"}, {"frequency_cm-1": 624, "symmetry": "Bg", "relative_intensity": null, "raman_active": true, "kinetic_energy": "O 66%, P 32%", "motion": "bends P₂O₇ groups"}, {"frequency_cm-1": 736, "symmetry": "Bu (⊥ b)", "relative_intensity": 4, "raman_active": false, "kinetic_energy": "P 50%, O 49%", "motion": "stretches P–O symmetrically"}, {"frequency_cm-1": 739, "symmetry": "Ag", "relative_intensity": null, "raman_active": true, "kinetic_energy": "P 54%, O 46%", "motion": "stretches P–O symmetrically"}, {"frequency_cm-1": 745, "symmetry": "Bg", "relative_intensity": null, "raman_active": true, "kinetic_energy": "P 50%, O 50%", "motion": "stretches P–O symmetrically"}, {"frequency_cm-1": 746, "symmetry": "Au (∥ b)", "relative_intensity": 1, "raman_active": false, "kinetic_energy": "P 52%, O 48%", "motion": "stretches P–O symmetrically"}, {"frequency_cm-1": 911, "symmetry": "Ag", "relative_intensity": null, "raman_active": true, "kinetic_energy": "O 80%, P 20%", "motion": "stretches P–O antisymmetrically"}, {"frequency_cm-1": 916, "symmetry": "Au (∥ b)", "relative_intensity": 54, "raman_active": false, "kinetic_energy": "O 81%, P 19%", "motion": "stretches P–O antisymmetrically"}, {"frequency_cm-1": 936, "symmetry": "Bu (⊥ b)", "relative_intensity": 50, "raman_active": false, "kinetic_energy": "O 78%, P 22%", "motion": "stretches P–O antisymmetrically"}, {"frequency_cm-1": 951, "symmetry": "Bg", "relative_intensity": null, "raman_active": true, "kinetic_energy": "O 85%", "motion": "stretches W–O"}, {"frequency_cm-1": 971, "symmetry": "Bu (⊥ b)", "relative_intensity": 26, "raman_active": false, "kinetic_energy": "O 91%", "motion": "stretches W–O"}, {"frequency_cm-1": 973, "symmetry": "Au (∥ b)", "relative_intensity": 4, "raman_active": false, "kinetic_energy": "O 90%", "motion": "stretches W–O"}, {"frequency_cm-1": 974, "symmetry": "Ag", "relative_intensity": null, "raman_active": true, "kinetic_energy": "O 90%", "motion": "stretches W–O"}, {"frequency_cm-1": 1016, "symmetry": "Au (∥ b)", "relative_intensity": 0, "raman_active": false, "kinetic_energy": "O 70%, P 30%", "motion": "stretches P–O antisymmetrically"}, {"frequency_cm-1": 1016, "symmetry": "Ag", "relative_intensity": null, "raman_active": true, "kinetic_energy": "O 71%, P 29%", "motion": "stretches P–O antisymmetrically"}, {"frequency_cm-1": 1020, "symmetry": "Bg", "relative_intensity": null, "raman_active": true, "kinetic_energy": "O 65%, P 35%", "motion": "stretches P–O antisymmetrically"}, {"frequency_cm-1": 1020, "symmetry": "Bu (⊥ b)", "relative_intensity": 100, "raman_active": false, "kinetic_energy": "O 65%, P 35%", "motion": "stretches P–O antisymmetrically"}, {"frequency_cm-1": 1034, "symmetry": "Bg", "relative_intensity": null, "raman_active": true, "kinetic_energy": "O 88%", "motion": "stretches P–O antisymmetrically"}, {"frequency_cm-1": 1050, "symmetry": "Au (∥ b)", "relative_intensity": 6, "raman_active": false, "kinetic_energy": "O 88%", "motion": "stretches P–O"}, {"frequency_cm-1": 1051, "symmetry": "Ag", "relative_intensity": null, "raman_active": true, "kinetic_energy": "O 86%", "motion": "stretches P–O"}, {"frequency_cm-1": 1051, "symmetry": "Bu (⊥ b)", "relative_intensity": 16, "raman_active": false, "kinetic_energy": "O 91%", "motion": "stretches P–O"}, {"frequency_cm-1": 1058, "symmetry": "Bg", "relative_intensity": null, "raman_active": true, "kinetic_energy": "O 72%, P 28%", "motion": "stretches P–O antisymmetrically"}, {"frequency_cm-1": 1070, "symmetry": "Bu (⊥ b)", "relative_intensity": 2, "raman_active": false, "kinetic_energy": "O 74%, P 25%", "motion": "stretches P–O"}, {"frequency_cm-1": 1072, "symmetry": "Au (∥ b)", "relative_intensity": 2, "raman_active": false, "kinetic_energy": "O 73%, P 27%", "motion": "stretches P–O"}, {"frequency_cm-1": 1072, "symmetry": "Ag", "relative_intensity": null, "raman_active": true, "kinetic_energy": "O 72%, P 28%", "motion": "stretches P–O antisymmetrically"}, {"frequency_cm-1": 1086, "symmetry": "Bg", "relative_intensity": null, "raman_active": true, "kinetic_energy": "O 86%", "motion": "stretches P–O"}, {"frequency_cm-1": 1111, "symmetry": "Bu (⊥ b)", "relative_intensity": 19, "raman_active": false, "kinetic_energy": "O 80%, P 20%", "motion": "stretches P–O"}, {"frequency_cm-1": 1111, "symmetry": "Au (∥ b)", "relative_intensity": 0, "raman_active": false, "kinetic_energy": "O 80%, P 20%", "motion": "stretches P–O"}, {"frequency_cm-1": 1115, "symmetry": "Bg", "relative_intensity": null, "raman_active": true, "kinetic_energy": "O 81%, P 19%", "motion": "stretches P–O"}, {"frequency_cm-1": 1128, "symmetry": "Ag", "relative_intensity": null, "raman_active": true, "kinetic_energy": "O 79%, P 21%", "motion": "stretches P–O"}, {"frequency_cm-1": 1139, "symmetry": "Ag", "relative_intensity": null, "raman_active": true, "kinetic_energy": "O 65%, P 35%", "motion": "stretches P–O antisymmetrically"}, {"frequency_cm-1": 1142, "symmetry": "Bg", "relative_intensity": null, "raman_active": true, "kinetic_energy": "O 61%, P 38%", "motion": "stretches P–O antisymmetrically"}, {"frequency_cm-1": 1196, "symmetry": "Bu (⊥ b)", "relative_intensity": 2, "raman_active": false, "kinetic_energy": "O 62%, P 38%", "motion": "stretches P–O antisymmetrically"}, {"frequency_cm-1": 1208, "symmetry": "Au (∥ b)", "relative_intensity": 40, "raman_active": false, "kinetic_energy": "O 60%, P 40%", "motion": "stretches P–O antisymmetrically"}, {"frequency_cm-1": 1242, "symmetry": "Ag", "relative_intensity": null, "raman_active": true, "kinetic_energy": "O 58%, P 42%", "motion": "stretches P–O antisymmetrically"}, {"frequency_cm-1": 1261, "symmetry": "Au (∥ b)", "relative_intensity": 1, "raman_active": false, "kinetic_energy": "O 61%, P 39%", "motion": "stretches P–O antisymmetrically"}, {"frequency_cm-1": 1271, "symmetry": "Bg", "relative_intensity": null, "raman_active": true, "kinetic_energy": "O 57%, P 43%", "motion": "stretches P–O antisymmetrically"}, {"frequency_cm-1": 1273, "symmetry": "Bu (⊥ b)", "relative_intensity": 19, "raman_active": false, "kinetic_energy": "O 60%, P 40%", "motion": "stretches P–O antisymmetrically"}]}, "structure": {"cell": {"a": 5.105, "b": 11.981, "c": 12.77, "beta": 112.93}, "sites": [["Rb", "4e", 0.2041, 0.1229, 0.4646], ["W", "4e", 0.4142, 0.1059, 0.174], ["P", "4e", 0.1023, 0.7064, 0.8336], ["P", "4e", 0.1189, 0.0721, 0.8744], ["O", "4e", 0.0625, 0.2012, 0.1363], ["O", "4e", 0.0838, 0.1833, 0.8002], ["O", "4e", 0.1421, 0.6031, 0.9018], ["O", "4e", 0.1796, 0.5366, 0.639], ["O", "4e", 0.252, 0.5158, 0.3255], ["O", "4e", 0.2993, 0.1098, 0.9929], ["O", "4e", 0.3863, 0.7483, 0.3359], ["O", "4e", 0.4832, 0.6023, 0.1819]], "relaxed_in": "r²SCAN+U (U = 3 eV on W)", "starting_structure": "a calculated one from the Materials Project"}, "ground_state": {"method": "r²SCAN+U", "program": "dft", "energy_above_hull_meV_per_atom": 0, "magnetic_order": "ferromagnetic", "kind_of_order_is_decided_in_this_method": false}, "notes_on_the_results": {"notes": ["The Born charges, as means over directions and each element's atoms, are 1.33 for Rb, 5.05 for W, 4.01 for P and −1.80 for O. A line's dipole needn't follow from the mean Born charges, since their principal values run from 2.98 to 4.34 for P and from −3.87 to −0.81 for O.", "The remaining notes are on the crystal's structure and ground state.", "The magnetic order is undecided, since the lowest states are too close to rank with confidence.", "The gap depends on the order: in r²SCAN+U and on the same k-points, another state, with opposed spins and no net moment, has a gap that is 0.27 eV wider."]}, "run_times": {"this_property": ["r²SCAN+U finite-difference Γ-point phonons with their ground state (48 atoms, 24 k-points, spin-polarised): 22 min on 16 vCPUs (AMD EPYC).", "r²SCAN+U single point with Berry-phase polarisation, 73 runs (48 atoms, 54 k-points, spin-polarised): 47 s to 3.4 min each on 16 vCPUs, summing to 2.4 h.", "HSE06 single point (48 atoms, 8 k-points, spin-polarised): 12 min on 16 vCPUs (Intel Xeon).", "HSE06 DFPT permittivity and Born charges with their ground state (48 atoms, 8 k-points, further k-points of its own for the field's response, spin-polarised): 22 min on 32 vCPUs (Intel Xeon).", "Together these used 59 vCPU-hours."]}}